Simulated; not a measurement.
{"property": "binding energies and charge levels of a defect pair", "host": "silicon", "formula": "Si", "space_group": "Fd-3m", "defect": "C on a site of Si next to an interstitial Na", "symbol": "C_Si–Na_i", "method": "The defects' values and the gaps are calculated by DFT, and not measured. The main ones are the hybrid HSE06's, with r²SCAN's beside them where those were obtained. The program is the DFT code, a plane-wave PAW code, at 420 eV, with one mean-value k-point in each supercell. In every functional the cell is held at r²SCAN's lattice, and the host's sites and the distances between them are r²SCAN's. At each charge r²SCAN relaxed many starts in the small cell (sites, bonds made or broken, spins and random moves), and the best of those in the main cell. HSE06 then relaxed the best few at the charges that might be stable, with further starts where a carrier might settle on one atom. In the main cell the lowest states' energies add r²SCAN's change from that k-point to a 2×2×2 mesh. Charged cells have Kumagai and Oba's correction (Phys. Rev. B 89, 195205), by our own code, with the static permittivity. Band edges are the perfect crystal's in the same functional, a hybrid's from a coarse mesh plus r²SCAN's change to a fine one, and they aren't shifted to the measured gap. As a check of the size, r²SCAN's lowest structures were relaxed again in the large cell. There is no spin–orbit coupling, dispersion term or vibrational energy. Each run's spin is collinear and fixed. Open shells with no net spin were tried only on dangling bonds in a covalent crystal, or where some moments had turned over by themselves. Holes on separate anions were mostly tried only with parallel spins, so their net spin is undecided.", "known_error": "Against 60 measured levels of pairs, most of them in Si and none a deep one in an oxide, this method's HSE06 missed by 0.09 eV on average and by at most 0.42, so close levels or spins may be in the wrong order, and 14 of the 60 came out metastable or at or beyond a band's edge. Against 18 measured binding energies HSE06 missed by 0.21 eV on average and by at most 0.74, nearly always binding too strongly. Other functionals' values weren't checked against measurements. Levels in wide-gap oxides and nitrides are probably less sure, since they move with the share of exact exchange. The large cell moved about 95% of r²SCAN's levels and bindings by 0.09 eV or less, though it tends to move a layered host's further. Searching 61 defects again, with three times the random moves, found a lower state in HSE06 for 5 of them, by 0.2 to 0.5 eV, and at 7 of 183 stable charges.", "definitions": "The two parts are nearest neighbours of their kinds of site, and an interstitial lies beside its partner or on an atom beside it. A binding energy is the separate parts' energy less the pair's, so it's positive where they attract. At a fixed charge the parts share it in the cheapest way that their counted states allow, which may leave a hole (h⁺) or an electron (e⁻) to the crystal. At a given Fermi level each has its own stable charge, and electrons come and go at that level. A neutral defect is the lowest of its neutral state and its charged ones with their carriers given to the crystal, at the band's edge or self-trapped. Each charge has the lowest sites, shape and spin that were found for it, so a level may join states on unlike sites. Levels are thermodynamic. Stable charges, structures and unlabelled values are HSE06's. A level at or just beyond an edge is of a localised state, and may lie inside the real gap, above all where HSE06's is too narrow. Another functional's values are for the same charges, from its own valence band, and may lie outside its own gap. They're left out where no such state was obtained in it, or its lowest isn't counted. A state isn't counted if a carrier has over 30% of its weight spread on the far half of the atoms, so shallow, hydrogen-like levels are missing, and such a donor or acceptor shows as charged across the gap. Nor is one in which the host breaks down at an extreme charge, by joining its anions with more holes than the parts bring or by further atoms leaving their sites, though most that have a milder charge's shape do count, as do most pairs with v_O at +2. Such states weren't searched in full. A state's energy is its cell's less the perfect cell's, with its electrons exchanged at the valence band's top and no reservoir for its atoms. Its nearest atoms are in Å from its middle. An atom's moment is the spin in its share of the cell, which can be a neighbour's dangling bond's. A small v is a vacancy.", "notes_with_values_in_HSE06_unless_they_name_another_method": ["Some of these results are doubtful; see the notes after them."], "band_gap_eV": {"HSE06": 1.14, "r2SCAN": 0.77}, "binding_energies": {"at_fixed_charge": [{"reaction": "C_Si(0) + Na_i(+1) → C_Si–Na_i(+1)", "binding_eV": {"HSE06": -0.41, "r2SCAN": -0.4, "r2SCAN_in_the_large_cell": -0.43}}, {"reaction": "C_Si(0) + Na_i(+1) + 2 e⁻ → C_Si–Na_i(-1)", "binding_eV": {"HSE06": 0.11}}], "by_fermi_level_in_HSE06": [{"fermi_level": "the valence band's top", "reaction": "C_Si(0) + Na_i(+1) → C_Si–Na_i(+1)", "binding_eV": {"HSE06": -0.41}}, {"fermi_level": "mid-gap", "reaction": "C_Si(0) + Na_i(+1) → C_Si–Na_i(+1)", "binding_eV": {"HSE06": -0.41}}, {"fermi_level": "the conduction band's bottom", "reaction": "C_Si(0) + Na_i(+1) + 2 e⁻ → C_Si–Na_i(-1)", "binding_eV": {"HSE06": 0.11}}], "between_neutral_defects_in_HSE06": {"binding_eV": {"HSE06": -0.32}, "with_their_carriers_in_the_crystal": ["Na_i(+1)"]}}, "stable_charges_in_HSE06": [1, -1], "charge_transition_levels": [{"transition": "(+1/-1)", "above_valence_band_eV": {"HSE06": 0.88, "r2SCAN": 0.61, "r2SCAN_in_the_large_cell": 0.6}, "below_conduction_band_in_HSE06_eV": 0.26}], "levels_of_metastable_charges_between": [{"transition": "(+1/0)", "above_valence_band_eV": {"HSE06": 1.05, "r2SCAN": 0.72}, "below_conduction_band_in_HSE06_eV": 0.1}, {"transition": "(0/-1)", "above_valence_band_eV": {"HSE06": 0.72, "r2SCAN": 0.51}, "below_conduction_band_in_HSE06_eV": 0.43}], "parts_alone": {"C_Si": {"stable_charges_in_HSE06": [0], "charge_transition_levels": []}, "Na_i": {"stable_charges_in_HSE06": [1], "charge_transition_levels": []}}, "states": [{"method": "HSE06, with r²SCAN's change to the finer mesh in its energy", "charge": 1, "stable_for_fermi_levels_eV": [0.0, 0.88], "net_spin_μB": 0, "structure": "One C lies on a 4-fold site of Si, with 4 Si at 2.01 to 2.08 Å and 1 Na at 2.77 Å. One Na lies between the sites, with 9 Si at 2.47 to 2.73 Å and 1 C at 2.77 Å. Those two atoms are 2.77 Å apart.", "energy_eV": {"HSE06": -1098.138}, "of_which_Kumagai_Oba_correction_eV": 0.114, "nearest_atoms": ["C 0.00 0.00 1.39", "Na 0.00 0.00 -1.39", "Si 1.16 1.16 2.55", "Si -1.16 -1.16 2.55", "Si -1.26 1.26 0.32", "Si 1.26 -1.26 0.32", "Si -1.46 -1.46 -2.77", "Si 1.46 1.46 -2.77", "Si 0.00 0.00 -4.11", "Si 0.01 2.73 -1.27", "Si 2.73 0.01 -1.27", "Si -2.73 -0.01 -1.26", "Si -0.01 -2.73 -1.26"], "next_state_found": {"method": "HSE06", "higher_by_eV": {"HSE06": 0.96}, "net_spin_μB": 2, "structure": "One Si lies between the sites, with 3 Si at 2.29 to 2.36 Å and 1 Na at 2.56 Å. One Na lies between the sites, with 1 C at 2.42 Å and 8 Si at 2.50 to 3.01 Å. One C lies 0.68 Å from a 4-fold site of Si, with 3 Si at 1.91 to 1.94 Å and 1 Na at 2.42 Å. A 4-fold site of Si is empty, 1.13 Å from the Si, 1.68 Å from the Na and 3.04 Å from the C. Its largest moments, in μB, are 0.47 on Si and 0.44 on C."}}, {"method": "HSE06, with r²SCAN's change to the finer mesh in its energy", "charge": 0, "stable_for_fermi_levels_eV": null, "net_spin_μB": 1, "structure": "One Si lies between the sites, with 3 Si at 2.29 to 2.36 Å and 1 Na at 2.56 Å. One Na lies between the sites, with 1 C at 2.36 Å and 8 Si at 2.51 to 3.02 Å. One C lies 0.62 Å from a 4-fold site of Si, with 3 Si at 1.88 to 1.90 Å and 1 Na at 2.36 Å. A 4-fold site of Si is empty, 1.16 Å from the Si, 1.65 Å from the Na and 2.97 Å from the C. Its largest moments, in μB, are 0.46 on Si.", "energy_eV": {"HSE06": -1097.093}, "of_which_Kumagai_Oba_correction_eV": 0}, {"method": "HSE06, with r²SCAN's change to the finer mesh in its energy", "charge": -1, "stable_for_fermi_levels_eV": [0.88, 1.14], "net_spin_μB": 0, "structure": "One Si lies between the sites, with 6 Si at 2.38 to 2.84 Å and 1 Na at 2.52 Å. One Na lies 0.94 Å from a 4-fold site of Si, with 1 C at 2.22 Å and 7 Si at 2.52 to 3.01 Å. One C lies 0.80 Å from a 4-fold site of Si, with 3 Si at 1.88 Å and 1 Na at 2.22 Å.", "energy_eV": {"HSE06": -1096.374}, "of_which_Kumagai_Oba_correction_eV": 0.078, "nearest_atoms": ["Si 1.40 1.40 -1.39", "Na -0.06 -0.06 0.05", "C -1.34 -1.34 1.34", "Si 0.12 -2.17 2.18", "Si -2.18 0.12 2.18", "Si -2.18 -2.18 -0.12", "Si 1.95 -0.85 -1.94", "Si 1.96 1.96 0.85", "Si -0.85 1.96 -1.95", "Si 3.30 0.50 -3.29", "Si 0.50 3.30 -3.29", "Si 3.30 3.30 -0.49", "Si 1.86 1.86 -4.58", "Si 1.86 4.59 -1.85", "Si 4.59 1.86 -1.85", "Si -3.65 -3.65 0.93", "Si -0.92 -3.65 3.66", "Si -3.65 -0.92 3.66"]}], "search": {"charges_tried": [-3, -2, -1, 0, 1, 2, 3], "r2SCAN_relaxations_in_the_small_cell": 367, "r2SCAN_relaxations_in_the_main_cell": 38, "HSE06_relaxations": 11}, "host_crystal": {"lattice": "relaxed in r²SCAN", "primitive_cell_Å": ["0.0000 2.7221 -2.7221", "-2.7221 -2.7221 0.0000", "0.0000 2.7221 2.7221"], "atoms_Å": ["Si -2.0415 0.6805 -2.0416", "Si -0.6805 2.0416 2.0416"], "static_permittivity_in_r2SCAN_xx_yy_zz": [11.7, 11.7, 11.7], "supercells": {"small": {"atoms": 64, "nearest_image_Å": 10.9}, "main": {"atoms": 216, "nearest_image_Å": 16.3, "matrix": [[-3, -6, -3], [-3, 0, 3], [-3, 0, -3]], "k_point": [0.23, -0.23, -0.25]}, "large": {"atoms": 512, "nearest_image_Å": 21.8}}}, "notes_on_the_results": {"notes_with_values_in_HSE06_unless_they_name_another_method": ["C_Si–Na_i(0) has more of the host's atoms off their sites than at +1, so its further carriers may be held by the rearranged host as much as by the defect.", "C_Si–Na_i(-1) has more of the host's atoms off their sites than at +1, so its further carriers may be held by the rearranged host as much as by the defect.", "No state of C_Si–Na_i(-2) was found, as each relaxation that ended had changed it into other defects or distorted the whole cell."]}, "run_times": ["search of many r²SCAN relaxations, four at a time, in the small cell, 10 runs (64 to 65 atoms): 555 to 1,077 s each on 16 vCPUs (AMD EPYC).", "r²SCAN relaxation, in the main cell, 39 runs: 70 to 633 s each on 8 vCPUs (AMD EPYC).", "HSE06 band edges, in the primitive cell (2 atoms): 7 s on 32 vCPUs (AMD EPYC).", "r²SCAN band edges, in the primitive cell, 2 runs (2 atoms): 6 to 14 s each on 32 vCPUs (AMD EPYC).", "HSE06 relaxation, in the main cell, 12 runs: 7 to 23 s each on one H100.", "r²SCAN single point, in the main cell on 2×2×2 k-points, 18 runs: 87 to 307 s each on 16 vCPUs (AMD EPYC, Intel Xeon).", "r²SCAN single point, in the main cell, 7 runs: 62 to 143 s each on 8 vCPUs (AMD EPYC, Intel Xeon).", "r²SCAN relaxation, in the large cell: 113 s on 32 vCPUs (AMD EPYC).", "r²SCAN relaxation, in the large cell, 2 runs: 8 to 10 s each on one H100."]}